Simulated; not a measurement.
{"formula": "CrPt8Ga2", "space_group": "C2/m", "property": "orbital make-up of the electronic states", "method": {"name": "r²SCAN, with Löwdin's projections of the states", "program": "our DFT code", "known_error": "In our tests on 61 crystals, our DFT code and VASP agreed within 0.05 eV on a centre and 1 point on a share nine times in ten, but another choice of orbitals often changes a share by 10 to 60% of itself, and typically moves a centre by 0.1 eV, or by 0.3 for an early metal's d and 0.7 for a metal's p."}, "notes": ["Our DFT code projects the states on free atoms' orbitals, made orthogonal by Löwdin's method, and our own script averages over energy, so counts and shares are approximate.", "A shell's centre is the mean energy of the middle 80% of its filled states, over all its element's atoms, and its marks are the means around their 10% and 90% points. Its count includes its share of the bonds, so a formally empty shell has one too.", "Energies are from the Fermi level, and states are counted down to −12 eV, or −17 for Cr 3d, Ga 4s and Ga 4p. A shell may have gaps between its marks, so its centre is a mean and needn't be a level. Weight in a distant band can pull a mark far out, and the centre too.", "Densities of states are of both spins, and are converged to about 5%, except beside narrow peaks and in dips. Those at the Fermi level are averaged over about 0.1 eV, so beside a steep edge they take in its tail.", "The rest of the states lies in shells that aren't named, such as most elements' outer s, or in no orbital, as between the atoms. Most metals' empty p shells aren't projected on, so their neighbours' counts and shares take in part of that weight.", "These states are calculated without spin–orbit coupling, which would split Pt 5d.", "The remaining notes are on the crystal's structure and ground state.", "r²SCAN puts the magnetic metals Cr, Fe and Co too low in energy beside many of their compounds, so one that has been made can seem unstable, most of all where that element is among its competing phases.", "A non-collinear magnetic order, of which none was calculated, may be lower.", "r²SCAN can give a metal moments that are too large, or that the real one lacks, and can choose the wrong order."], "values": {"filled_shells": {"Cr 3d": {"electrons_per_atom": 4.9, "centre_eV": -1.95, "lower_mark_eV": -5.0, "upper_mark_eV": -0.4}, "Pt 5d": {"electrons_per_atom": 9.0, "centre_eV": -3.43, "lower_mark_eV": -5.9, "upper_mark_eV": -1.0}, "Ga 4s": {"electrons_per_atom": 1.1, "centre_eV": -7.83, "lower_mark_eV": -10.3, "upper_mark_eV": -2.6}, "Ga 4p": {"electrons_per_atom": 2.2, "centre_eV": -4.88, "lower_mark_eV": -8.2, "upper_mark_eV": -1.4}}, "states_at_the_fermi_level_per_eV_per_atom": 0.72, "mean_states_per_eV_per_atom_in_ranges_from_the_fermi_level": {"−1.5 to 0 eV": 0.98, "−0.3 to 0 eV": 0.74, "0 to 0.3 eV": 0.66, "0 to 1.5 eV": 0.43}, "shares_at_the_fermi_level_percent": {"Pt 5d": 74, "Cr 3d": 9, "Ga 4p": 5, "Ga 4s": 2, "the rest": 10}, "states_at_the_fermi_level_per_eV_per_atom_of_its_element": {"Cr 3d": 0.74, "Pt 5d": 0.73, "Ga 4s": 0.077, "Ga 4p": 0.19}}, "structure": {"cell": {"a": 14.031, "b": 3.979, "c": 6.262, "beta": 109.17}, "sites": [["Cr", "2a", 0, 0, 0], ["Pt", "4i", 0.0973, 0, 0.4602], ["Pt", "4i", 0.1769, 0, 0.9332], ["Pt", "4i", 0.3514, 0, 0.7839], ["Pt", "4i", 0.4562, 0, 0.2686], ["Ga", "4i", 0.2826, 0, 0.3456]], "relaxed_in": "r²SCAN", "starting_structure": "a calculated one from the Alexandria database"}, "ground_state": {"method": "r²SCAN", "program": "our DFT code", "energy_above_hull_meV_per_atom": 83, "magnetic_order": "antiferromagnetic"}, "notes_on_the_results": {"notes": ["Within 1.5 eV of the Fermi level the density of states, per eV and atom and averaged over about 0.1 eV, is highest (1.19) at −1.00 eV. Within 1.5 eV of the Fermi level it is lowest (0.28) at the upper end of that range."]}, "run_times": {"this_property": ["Our DFT code, r²SCAN single point with density of states (22 atoms, 9×9×9 k-mesh, 17×17×17 k-mesh for the density of states, spin-polarised): 15 min on 16 vCPUs (AMD EPYC)."]}}